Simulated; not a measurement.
{"formula": "Cs2AgCuF6", "space_group": "I4/mmm", "property": "magnetic ground state among collinear orders", "method": {"name": "r²SCAN+U (U = 3 eV on Cu)", "program": "dft", "known_error": "It can choose the wrong order, or give one to a crystal that really has none, and on three antiferromagnets of divalent Cu in our tests, r²SCAN with a U made the strongest coupling 1.3 to 1.9 times the measured one. Its competing phases and elements may have used any of our builds. Put on one zero, their energies agreed within 0.13 meV per atom in nine of ten, but about one magnetic run in fifty ended in another state."}, "notes": ["The moments are spins alone, and a site's is that within a sphere whose radius is about 0.4 of its atom's shortest bond.", "A label such as F1 counts that element's sites, in the structure's order.", "Where Cu is beyond divalent, the gap and the moments can be false: r²SCAN with a U gave both to LaCuO₃, whose films are paramagnetic metals (Wang et al., arXiv:2504.07369, 2025)."], "caution": "Some of these results are doubtful; see the notes after them.", "structure": {"cell": {"a": 6.1, "c": 8.943}, "sites": [["Cs", "4d", 0, 0.5, 0.25], ["Ag", "2a", 0, 0, 0], ["Cu", "2b", 0, 0, 0.5], ["F", "4e", 0, 0, 0.2293], ["F", "8h", 0.278, 0.278, 0]], "relaxed_in": "r²SCAN+U (U = 3 eV on Cu)", "starting_structure": "a calculated one from the Open Quantum Materials Database"}, "values": {"magnetic_order": "antiferromagnetic", "kind_of_order_is_decided_in_this_method": true, "net_moment_μB_per_formula_unit": 0.0, "site_moments_μB": {"Ag": [0.47, -0.47], "Cu": [0.78, -0.78], "F1": [0.12, -0.12]}, "list_of_orders": [{"order": "the ground state's order (spins opposed in all of the Ag–Cu pairs at 4.32 Å and none at 4.46 Å)", "energy_meV_per_magnetic_atom": -55}, {"order": "spins opposed in half of the Ag–Cu pairs at 4.32 Å and none at 4.46 Å", "energy_meV_per_magnetic_atom": -38}, {"order": "Ag opposed to Cu (spins opposed in all of the Ag–Cu pairs at 4.32 Å and all at 4.46 Å)", "energy_meV_per_magnetic_atom": -34}, {"order": "spins opposed in half of the Ag–Cu pairs at 4.32 Å and half at 4.46 Å", "energy_meV_per_magnetic_atom": -28}, {"order": "parallel spins", "energy_meV_per_magnetic_atom": 0}]}, "ground_state": {"method": "r²SCAN+U", "program": "dft", "energy_above_hull_meV_per_atom": 9}, "notes_on_the_results": {"notes": ["By their coarse meshes of k-points, the list's energies can be several meV off.", "Spins are opposed in all of the Ag–Cu pairs at 4.31 Å and in none at 4.47 Å. The spins form alternating (100) layers, 3.0 Å apart. The pairs that F bridges at over 140° are Ag–F–Cu at 4.31 Å (180°), all opposed; and Ag–F–Cu at 4.47 Å (180°), all parallel.", "This is the lowest state found from eight collinear starts. The list's distances and energies, per Ag or Cu atom, are from rougher runs with fewer k-points, on the structure relaxed from parallel spins. With the two compared states relaxed and with the full k-points, this state lies 57 meV per Ag or Cu atom below parallel spins. The list leaves out further states, from −24 up. In the list, the state at −34 is a metal.", "The electrons with a U may settle in several states, and this is the lowest that a search found in this cell.", "The crystal has moments on Ag, which has no U, and in our tests on such compounds so narrow a gap in r²SCAN+U was typically a seventh of HSE06's."]}}